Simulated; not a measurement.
{"formula": "KBr", "space_group": "Fm-3m", "property": "relaxed structure and ground state", "method": {"name": "r²SCAN", "program": "VASP 6.6.1", "in_general": "The crystal is relaxed with density functional theory in VASP, a plane-wave PAW code, using r²SCAN, a meta-GGA functional, with spin. DFT starts from a learned potential's guess (PET-MAD or PET-OMat) where that lies near the starting structure, and from the starting structure too where the guess goes far. A few collinear magnetic orders are tried wherever a moment survives, and the relaxation keeps the starting symmetry unless such an order lowers it. All this is at 0 K, for perfectly ordered crystals, without zero-point energy, spin–orbit coupling, a Hubbard U or long-range dispersion forces. VASP gives the energies, forces and stresses, and our own optimiser moves the atoms and the cell, with the stress corrected for the finite cutoff."}, "values": {"volume_Å3_per_atom": 35.99, "density_g_per_cm3": 2.75, "formation_energy_eV_per_atom": -1.991, "cohesive_energy_eV_per_atom": 3.08, "band_gap_eV": 5.07, "least_direct_gap_eV": 5.07, "magnetic_order": "none"}, "structure": {"cell": {"a": 6.603}, "sites": [["K", "4a", 0, 0, 0], ["Br", "4b", 0.5, 0.5, 0.5]], "relaxed_in": "r²SCAN", "starting_structure": "a measured one from the Crystallography Open Database", "before_relaxation": {"space_group": "Fm-3m", "cell": {"a": 6.585}, "sites": [["K", "4a", 0, 0, 0], ["Br", "4b", 0.5, 0.5, 0.5]]}}, "measured": ["Measured at an unlisted temperature: a = 6.600 Å (Wyckoff, Crystal Structures, volume 1, 1963; COD 9008650). The relaxed volume is 0.1% larger.", "The calculation began from the structure of COD 9009734 (the Crystallography Open Database).", "That cell is probably in kX units, and so 0.2% too short, which makes its volume 0.6% too small."], "notes_on_the_results": {"notes": ["Relaxed KBr: space group Fm-3m, 2 atoms in the primitive cell, 35.99 Å³ per atom, 2.75 g/cm³", "Neighbours: K has 6 Br at 3.30 Å [KBr₆ octahedron]. Br has 6 K at 3.30 Å.", "Formation energy: −1.991 eV per atom, from bcc K (space group Im-3m) and solid Br₂ (space group Cmce).", "Magnetism: no moments survive from a start with parallel spins.", "Band gap (r²SCAN): 5.07 eV, direct, at Γ."]}, "run_times": {"this_calculation": ["VASP, r²SCAN single point (2 atoms, 4×4×4 k-mesh, spin-polarised, light settings): 11 s on 4 vCPUs (AMD EPYC).", "The learned potential PET-OMat, finite-difference Hessian to precondition DFT's relaxation, 2 runs (2 atoms): 9 to 10 s each on 4 vCPUs (AMD EPYC).", "VASP, r²SCAN relaxation, 2 runs (2 atoms, 3 steps): 30 s (4×4×4 k-mesh) and 38 s (7×7×7 k-mesh) on 4 vCPUs (AMD EPYC).", "VASP, r²SCAN single point with band energies (2 atoms, 5×5×5 k-mesh, bands at 49 k-points): 25 s on 4 vCPUs (AMD EPYC).", "Together these used 8.2 vCPU-minutes."]}}